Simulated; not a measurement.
{"property": "formation energy and charge levels of a defect in a 2D semiconductor or insulator", "host": "monolayer h-BN (honeycomb)", "formula": "BN", "defect": "Bi on a site of N", "symbol": "Bi_N", "series": ["Atoms on a site of N, in monolayer h-BN, with what is put in changing", "Monolayers with Bi on the site of an anion, with the host changing"], "method": "Plane-wave PAW DFT in our DFT code, on a free-standing monolayer that repeats only in its plane, with no symmetry and no vibrations. r²SCAN+rVV10 made 75 rough relaxations in a cell of 50 sites at one k-point, from different sites, remade bonds, random moves and net spins, and from the lowest neutral shapes among 120 relaxations in the learned potential PET-MAD and in another. r²SCAN+rVV10 relaxed the lowest few at each charge in the main cell of 162 sites at Γ, and HSE06, which has no dispersion here, relaxed the lowest few of those, and each charge's shape at the next. r²SCAN+rVV10 also tried HSE06's lowest. rev-vdW-DF2 relaxed only r²SCAN+rVV10's lowest, or failing that HSE06's. Each of these three functionals has its own lattice, which is held. Forces were brought under 0.025 eV/Å. The charges from −2 to +2 were tried. The screened hybrid is a single point on HSE06's structure. It is r²SCAN with a share of exact exchange that follows the sheet's calculated screening, from 18% at short range to 100% at long range. Spin–orbit coupling is only in the values that name it, which are single points with any moment along the normal. Each listed charge's lowest state in the main cell was tested by our DFT code's search for lower electronic states. A charged cell is corrected to a lone defect by our own form of the dielectric-slab correction (after Komsa and others, Phys. Rev. X 4, 031044), with r²SCAN+rVV10's static polarisabilities and the far atoms' potentials.", "lab_check_and_known_error": "This kind missed its lab check for levels, sites and ionisation energies, and passed it for the type of doping. The levels were measured by tunnelling in Mo and W dichalcogenides on substrates, while these sheets are free, and are themselves uncertain by 0.1 to 0.35 eV. With spin–orbit shifts added, HSE06's one-electron levels missed 21 measured depths by 0.30 eV on average (14% of the gap, against a mark of 10%), mostly by being shallower, and ordered 87% of clearly different pairs rightly. Its charge transition levels missed 12 by 0.29 eV (15%), the screened hybrid's by 0.27 (14%), and both ordered only 55% rightly. HSE06 had the measured type of doping in 24 of 26 cases, and the site, shape or spin in 10 of 14, some of them measured on thicker crystals, and two hosts' ionisation energies missed by 3% on average. Before doubtful measurements were set aside those were 25 of 29, 10 of 15 and, for three hosts, 6%. No formation energy was checked against a measurement. In r²SCAN+rVV10, and mostly in Mo and W dichalcogenides, a cell about twice as large moved formation energies and levels by 0.02 eV on average (under 1% of the mean energy or gap), though a shallow carrier's can move by 0.2. In that functional VASP repeated 49 formation energies to 0.02 eV on average (0.7% of their mean size), and 99 levels to under 0.01 eV (0.3% of the gap). In 59 cases from across this kind, a search with three times the starts found an HSE06 state that was over 0.1 eV lower (4% of a typical gap) at 10 of 195 charges, by up to 0.85 eV, though at none in a Mo or W dichalcogenide.", "definitions": "A defect counts as named while its guests stay near their sites and no other atom leaves its own by most of a bond. Other defects of the same atoms, such as swaps, weren't searched in full. Charge transition levels are thermodynamic, between the lowest shapes and spins found at each charge, and include the weakly screened energy of charging a sheet in vacuum. Of the band gaps, only the screened hybrid's and G₀W₀'s have that energy too, so a level just beyond another method's edge (a negative depth) can be inside a free sheet's gap. The screened hybrid's depths can be a few tenths of an eV too large, as its gap is mostly wider than G₀W₀'s and lacks spin–orbit coupling. A substrate or a dielectric would narrow the gap, and make donors and acceptors shallower. A carrier spreads over the cell if its mean weight on the outer half of the atoms is over 60% of that on all. A charge that is only such a carrier isn't counted, and a method that doesn't hold a charge has no value for its levels. A defect that is positive at mid-gap acts as a donor, and one that is negative as an acceptor, while a neutral one may still be a deep trap. There two charges are given where a level lies within 0.1 eV, and a neutral defect's spread carrier counts as given up. The screening length is 2π times the in-plane polarisability. One-electron levels are Kohn–Sham eigenvalues above that method's valence band, aligned by the far atoms with no charge correction. They're among the ten bands on either side of the last filled one, less those that spread over the cell. Without spin or spin–orbit coupling each holds two electrons. HSE06's solid reservoirs have r²SCAN+rVV10's cells, which are scaled to its own minimum unless they hold layers, chains or molecules. In a limit that is rich in one of the host's elements, the monolayer sets the other's, and no further compound is considered. A method in which the monolayer is unstable against its elements has no such limits. Heights count from the bent sheet, and nearest atoms are in Å from the defect's middle, with z along the normal. Moments are Hirshfeld's. A small v is a vacancy.", "notes": ["The bottom of this sheet's conduction band is a weakly bound state near the vacuum level, so depths from it are less sure.", "Bi_N(+1) bends or strains the whole cell, so its energy depends on the cell's size.", "Bi_N(-1) bends or strains the whole cell, so its energy depends on the cell's size.", "In HSE06 the level to the charge +2 lies well inside the valence band, and isn't listed.", "At the charge -2, HSE06 didn't hold a further electron at the defect."], "host_values": {"lattice_constants_Å": {"HSE06": [2.495], "r²SCAN+rVV10": [2.499], "rev-vdW-DF2": [2.509]}, "bonds_in_HSE06_Å": {"B–N": [1.44]}, "band_gap_eV": {"HSE06": 5.67, "screened hybrid": 7.72, "r²SCAN+rVV10": 5.21, "rev-vdW-DF2": 4.36, "r²SCAN+rVV10 with spin–orbit coupling": 5.21, "G₀W₀ from r²SCAN, on HSE06's structure": 7.34}, "valence_band_from_the_vacuum_eV": {"HSE06": -6.57, "screened hybrid": -7.85, "r²SCAN+rVV10": -6.04, "rev-vdW-DF2": -5.97, "r²SCAN+rVV10 with spin–orbit coupling": -6.04}, "static_screening_length_in_r²SCAN+rVV10_Å": 8.6, "formation_energy_eV_per_formula_unit": {"HSE06": -2.67, "r²SCAN+rVV10": -2.69, "rev-vdW-DF2": -2.55}}, "formation_energy_when_neutral_eV": {"caution": "Some of these results are doubtful; see the notes after them.", "from solid Bi (R-3m) and N₂ gas": {"HSE06": 7.0, "r²SCAN+rVV10": 7.14, "rev-vdW-DF2": 6.87}, "on the two limits": "They are lower bounds, since a guest's own compounds with the host's elements may form first, which can raise them by several eV.", "B-rich, with Bi from solid Bi (R-3m)": {"HSE06": 4.33, "r²SCAN+rVV10": 4.46, "rev-vdW-DF2": 4.32}, "N-rich, with Bi from solid Bi (R-3m)": {"HSE06": 7.0, "r²SCAN+rVV10": 7.14, "rev-vdW-DF2": 6.87}, "notes_on_the_results": {"caution": ["The defect bends or strains the whole cell, so its energies depend on the cell's size, and a substrate would change them."]}}, "charge_with_the_Fermi_level_at_mid_gap": {"HSE06": "0", "screened hybrid": "0", "r²SCAN+rVV10": "0", "rev-vdW-DF2": "0"}, "charges_stable_within_the_gap": {"HSE06": [1, 0, -1], "screened hybrid": [1, 0, -1]}, "charge_transition_levels": [{"transition": "(+1/0)", "from_the_vacuum_eV": {"HSE06": -6.22, "screened hybrid": -6.28, "r²SCAN+rVV10": -6.08, "rev-vdW-DF2": -6.21, "r²SCAN+rVV10 with spin–orbit coupling": -5.94}, "above_the_valence_band_eV": {"HSE06": 0.35, "screened hybrid": 1.56, "r²SCAN+rVV10": -0.04, "rev-vdW-DF2": -0.24, "r²SCAN+rVV10 with spin–orbit coupling": 0.1}, "below_the_conduction_band_eV": {"HSE06": 5.32, "screened hybrid": 6.16, "r²SCAN+rVV10": 5.25, "rev-vdW-DF2": 4.6, "r²SCAN+rVV10 with spin–orbit coupling": 5.1}}, {"transition": "(0/-1)", "from_the_vacuum_eV": {"HSE06": -1.15, "screened hybrid": -1.16, "r²SCAN+rVV10": -1.25, "rev-vdW-DF2": -1.55, "r²SCAN+rVV10 with spin–orbit coupling": -1.26}, "above_the_valence_band_eV": {"HSE06": 5.42, "screened hybrid": 6.69, "r²SCAN+rVV10": 4.79, "rev-vdW-DF2": 4.42, "r²SCAN+rVV10 with spin–orbit coupling": 4.78}, "below_the_conduction_band_eV": {"HSE06": 0.25, "screened hybrid": 1.03, "r²SCAN+rVV10": 0.41, "rev-vdW-DF2": -0.06, "r²SCAN+rVV10 with spin–orbit coupling": 0.42}}], "agreement_of_the_methods": "HSE06, r²SCAN+rVV10 and rev-vdW-DF2 agree on the sign of the formation energy from the elements, and span 0.27 eV, or 4% of the largest. HSE06, screened hybrid, r²SCAN+rVV10 and rev-vdW-DF2 agree on its charge at mid-gap. From the vacuum, the 4 functionals' (+1/0) levels span 0.20 eV, or 4% of HSE06's gap. From the vacuum, the 4 functionals' (0/-1) levels span 0.40 eV, or 7% of HSE06's gap.", "states": [{"charge": 1, "method": "HSE06", "net_spin_μB": 1, "structure": "One Bi lies 1.98 Å along the normal from a site of N, with 3 B at 2.33 and 2.45 (×2) Å. The sheet bends by 0.8 Å across the cell.", "largest_moments_μB": ["Bi 0.54", "B 0.10", "B 0.09", "N 0.07", "N 0.07"], "Bader_charges_e": ["Bi +0.28"], "one_electron_levels_in_the_gap_eV": {"HSE06": ["3.55: up, empty, 66% on B, 17% on Bi, 17% on N", "4.81: up, empty, 54% on B, 33% on Bi, 13% on N", "5.08: up, empty, 62% on B, 22% on Bi, 16% on N", "5.51: up, empty, 54% on B, 29% on N, 17% on Bi", "5.55: up, empty, 75% on B, 22% on N", "5.62: up, empty, 62% on B, 32% on N, 6% on Bi", "1.27: down, empty, 44% on Bi, 35% on B, 21% on N", "3.65: down, empty, 66% on B, 17% on Bi, 17% on N", "5.13: down, empty, 65% on B, 18% on Bi, 17% on N", "5.36: down, empty, 56% on B, 28% on Bi, 15% on N", "5.55: down, empty, 53% on B, 30% on N, 17% on Bi", "5.61: down, empty, 77% on B, 22% on N", "5.64: down, empty, 63% on B, 32% on N, 5% on Bi"], "r²SCAN+rVV10 with spin–orbit coupling": ["0.71: empty", "2.84: empty", "2.93: empty", "4.11: empty", "4.35: empty", "4.42: empty", "4.69: empty", "4.82 (×2): empty", "4.85: empty", "4.89: empty", "5.07: empty", "5.10: empty", "5.15 (×2): empty"]}, "charge_correction_eV": 0.92, "nearest_atoms": ["Bi 0.00 0.00 2.70", "B -1.42 0.77 0.86", "B -0.05 -1.61 0.87", "B 1.47 0.85 1.11", "N -1.24 2.16 0.66", "N 1.24 -2.15 0.66", "N -2.53 -0.01 0.52", "N -1.28 -2.19 0.52", "N 2.56 0.03 0.70", "N 1.30 2.20 0.70", "B 2.52 -1.42 0.62", "B 0.03 2.90 0.62", "B -2.53 -1.46 0.44"]}, {"charge": 0, "method": "HSE06", "net_spin_μB": 0, "structure": "One Bi lies 1.91 Å along the normal from a site of N, with 3 B at 2.31 Å. The sheet bends by 0.9 Å across the cell.", "Bader_charges_e": ["Bi +0.09"], "one_electron_levels_in_the_gap_eV": {"HSE06": ["0.89 (×2): filled, 40% on B, 34% on Bi, 26% on N", "4.89: empty, 73% on B, 16% on N, 11% on Bi"], "r²SCAN+rVV10 with spin–orbit coupling": ["0.63 (×2): filled", "1.10 (×2): filled", "4.12 (×2): empty"]}, "nearest_atoms": ["Bi 0.00 0.00 2.76", "B -1.43 0.83 1.15", "B 1.43 0.83 1.15", "B 0.00 -1.65 1.15", "N -1.28 2.19 0.71", "N 1.26 -2.20 0.71", "N 2.54 0.01 0.71", "N 1.28 2.19 0.71", "N -2.54 0.01 0.71", "N -1.26 -2.20 0.71", "B 2.50 -1.44 0.64", "B 0.00 2.89 0.63", "B -2.50 -1.44 0.64"]}, {"charge": -1, "method": "HSE06", "net_spin_μB": 1, "structure": "One Bi lies 2.06 Å along the normal from a site of N, with 3 B at 2.35 Å. The sheet bends by 0.7 Å across the cell.", "largest_moments_μB": ["Bi 0.21", "B 0.16", "B 0.16", "B 0.16"], "Bader_charges_e": ["Bi -0.10"], "one_electron_levels_in_the_gap_eV": {"HSE06": ["0.04: up, filled, 46% on B, 40% on Bi, 14% on N", "0.40: up, filled, 86% on N, 14% on B", "2.20 (×2): up, filled, 39% on B, 39% on Bi, 22% on N", "4.46: up, filled, 64% on B, 21% on Bi, 14% on N", "0.40 (×2): down, filled, 49% on N, 30% on B, 20% on Bi", "2.30 (×2): down, filled, 41% on Bi, 39% on B, 20% on N", "5.61: down, empty, 66% on B, 19% on Bi, 14% on N"], "r²SCAN+rVV10 with spin–orbit coupling": ["0.06: filled", "0.14: filled", "0.41 (×2): filled", "1.75 (×2): filled", "2.36: filled", "2.45: filled", "4.05: filled", "4.93: empty"]}, "charge_correction_eV": 0.97, "nearest_atoms": ["Bi 0.00 0.00 2.73", "B 0.00 -1.52 0.94", "B 1.31 0.76 0.94", "B -1.32 0.76 0.94", "N 1.25 -2.17 0.54", "N 1.25 2.17 0.54", "N -1.26 -2.17 0.54", "N -1.25 2.17 0.54", "N 2.51 0.00 0.54", "N -2.51 0.00 0.54", "B 2.49 -1.44 0.46", "B 0.00 2.88 0.47", "B -2.49 -1.44 0.47"]}], "lowest_neutral_shapes_of_the_search": [{"method": "r²SCAN+rVV10, roughly, in the small cell", "above_the_lowest_eV": 0.0, "net_spin_μB": 0, "structure": "One Bi lies 1.92 Å along the normal from a site of N, with 3 B at 2.31 Å. The sheet bends by 0.6 Å across the cell."}, {"method": "r²SCAN+rVV10, roughly, in the small cell", "above_the_lowest_eV": 2.22, "net_spin_μB": 0, "structure": "One Bi lies 2.24 Å along the normal and 0.98 Å sideways from a site of N, with 2 B at 2.40 and 2.53 Å and 1 N at 2.56 Å. From it, that site's other neighbours are 1 B at 3.29 Å. Around a taken site of N, B–B has closed from 2.50 to 1.99 Å. The sheet bends by 0.4 Å across the cell."}], "run_times": ["r²SCAN+rVV10 single point in our DFT code (50 atoms): 9 s on 4 vCPUs (AMD EPYC).", "r²SCAN+rVV10 rough relaxations of the search, up to eight in turn, in our DFT code, 17 runs (50 atoms): 32 to 4,171 s each on 4 vCPUs (AMD EPYC, Intel Xeon).", "relaxations with a learned potential, and not DFT (50 atoms): 8 s on one shared H100.", "relaxations with the learned potential PET-MAD, and not DFT (50 atoms): 107 s on 16 vCPUs (AMD EPYC).", "r²SCAN+rVV10 single point in our DFT code, 5 runs (162 atoms): 28 to 155 s each on 16 vCPUs (AMD EPYC).", "r²SCAN+rVV10 relaxation in our DFT code, 8 runs (162 atoms): 131 to 887 s each on 16 vCPUs (AMD EPYC, Intel Xeon).", "HSE06 single point in our DFT code (162 atoms): 16 s on one H200.", "HSE06 relaxation in our DFT code, 11 runs (162 atoms): 13 to 72 s each on one H200.", "HSE06 search for a lower electronic state in our DFT code, 4 runs (162 atoms): 31 to 42 s each on one H200.", "HSE06 search for a lower electronic state in our DFT code (162 atoms): 36 s on one H100.", "screened hybrid single point in our DFT code (162 atoms): 33 s on one H200.", "screened hybrid single point with a search for a lower electronic state in our DFT code, 4 runs (162 atoms): 48 to 96 s each on one H200.", "rev-vdW-DF2 single point in our DFT code (162 atoms): 27 s on 16 vCPUs (AMD EPYC).", "rev-vdW-DF2 relaxation with a search for a lower electronic state in our DFT code, 4 runs (162 atoms): 107 to 412 s each on 16 vCPUs (AMD EPYC).", "r²SCAN+rVV10 search for a lower electronic state in our DFT code, 3 runs (162 atoms): 138 to 240 s each on 16 vCPUs (AMD EPYC).", "r²SCAN+rVV10 spin–orbit single point in our DFT code (162 atoms): 14 s on one H200.", "r²SCAN+rVV10 spin–orbit single point with a search for a lower electronic state in our DFT code, 3 runs (162 atoms): 12 to 30 s each on one H200."]}